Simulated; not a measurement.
{"material": "amorphous SiO₂/largely crystalline HfO₂ with an oxide layer of 75% Ga and 25% Ge", "family": "dipole layers between amorphous silica and largely crystalline hafnia", "design": {"dopant": "Ge", "codopant": "Ga", "share": 75}, "added_cations_1e14_per_cm2": {"Ga": 5.44, "Ge": 1.81}, "method": "Learned potentials made this structure. NEP89 quenched the two films, and PET-MAD relaxed them, and then, with every mass set to 25 u, melted the middle of the stack at 5000 K, held it at 3200 K for 4.5 ps, cooled it to 1400 K in 9 ps and then to 100 K, and relaxed it. r²SCAN at 500 eV (PAW, Γ point, dipole correction) then relaxed it for up to 12 steps, towards 0.12 eV/Å. Atoms tagged 0 stayed where the potentials put them, and those tagged 2 moved as one body. The undoped stacks' and crystalline oxides' values were calculated beforehand in the DFT code, with the same PAW files. A threshold shift is the vacuum step of a blank, which is the same stack with a layer of HfO₂, less this stack's.", "check_against_measurements": "This method missed its check: for six elements, differences between mean shifts were 0.32 V off, where 0.25 was allowed and predicting no change gives 0.44. That supports a large change's direction, and not its size. The other quantities are unchecked. No measured shift was compared for Ga. No measured shift was compared for Ge.", "limits": "There is no silicon channel, gate metal or fixed charge, and the layer was put at the interface by hand. The potentials have no explicit long-range electrostatics. PET-MAD's energies favour large dipoles more than r²SCAN's do, so it probably exaggerates differences between layers. The slab's free faces can set its gap. The melt's height is fixed by an assumed volume for each oxide, which the added thickness mostly repeats.", "note": "This is one small glass. Its step scatters from glass to glass by 0.6 to 1.2 V, depending on the layer, so only the mean of many is a prediction. A state's shares are as the DFT code divides it among the atoms, and another division would give other shares.", "zero_of_the_shifts": "The blank only adds HfO₂ to HfO₂, which should shift nothing, yet its vacuum step lies 0.26 ± 0.05 V from that of the stack with no layer, for an unknown cause. So the zero of these shifts is unsure by about that much, and those from the blank were mostly more negative than the measured ones.", "threshold_shift_of_all_cells_V": {"mean": 0.175, "standard_error": 0.072, "cells": 128, "mean_from_the_stack_with_no_layer": 0.44}, "r2SCAN": {"vacuum_step_hafnia_less_silica_eV": -1.201, "slab_gap_eV": 3.932, "highest_filled_state_shares": {"O": 0.96, "Si": 0.0, "Hf": 0.04, "Ga": 0.0, "Ge": 0.0}, "lowest_empty_state_shares": {"O": 0.56, "Si": 0.03, "Hf": 0.16, "Ga": 0.21, "Ge": 0.03}, "threshold_shift_V": 0.235, "largest_force_left_eV_per_angstrom": 0.071, "dopants": {"Ga": {"effective_coordination_number": 3.92, "oxygen_bond_angstrom": 1.869, "share_of_its_oxygens_on_Si": 0.43, "share_of_its_oxygens_on_Hf": 0.57}, "Ge": {"effective_coordination_number": 3.93, "oxygen_bond_angstrom": 1.738, "share_of_its_oxygens_on_Si": 0.5, "share_of_its_oxygens_on_Hf": 0.62}}, "Si_O_Si_bridges": 41, "oxygens_on_one_Si": 14, "O_O_bonds": 0}, "HSE06_on_that_structure": {"vacuum_step_hafnia_less_silica_eV": -1.322, "slab_gap_eV": 5.072}, "structure_from_the_learned_potentials": {"cell_angstrom": [10.5, 10.5, 29.0], "elements": "O Si Si Si O O O Si O O O O O O O Si O O Si Si O O Si O O Si O O Si O Si O Si O Si O O O Si O O O O O Si Si O O O Si O O O O Si O O Si O O O O O Si O Si O Si Si Si O O O O Hf O O O Hf Hf O Hf O Hf Hf O O Hf O O O O Hf O O O O Hf Hf O O O Hf O O Hf O O O O Hf O Hf Hf O O Hf Hf Hf O O O O O O O O O Hf O O Hf Hf Hf Hf O O O O Hf O O O O O O Ga O O O O Ga O O O Ge Ga Ga O O Ga Ga Ge O O", "tags": "000101011001010100111011011100010111100000010000100101010111101011000101121212111112222212121112122222221121222112121211212212111121221211222111111111111111111111111", "positions_angstrom": [[7.743, 0.365, 5.712], [9.655, 6.299, 8.331], [7.18, 1.645, 6.588], [8.538, 6.653, 11.156], [1.966, 5.513, 5.915], [2.864, 3.974, 9.919], [10.245, 7.582, 7.546], [1.613, 8.886, 10.301], [0.404, 9.983, 10.563], [6.762, 8.245, 5.518], [7.498, 1.3, 8.166], [9.562, 1.791, 10.573], [8.402, 5.485, 7.681], [5.265, 7.131, 12.355], [0.429, 5.288, 8.253], [8.63, 1.821, 11.932], [3.124, 0.401, 6.939], [3.268, 7.054, 7.677], [10.459, 2.516, 14.344], [3.239, 4.352, 11.45], [7.114, 5.889, 10.942], [9.973, 4.476, 5.961], [5.557, 6.097, 11.169], [4.297, 4.403, 18.384], [5.882, 6.712, 7.506], [7.103, 5.326, 15.249], [8.23, 8.111, 11.86], [7.22, 9.982, 10.235], [1.796, 0.036, 7.809], [5.55, 1.588, 6.388], [4.544, 6.226, 8.264], [1.021, 7.475, 10.75], [3.195, 3.532, 8.356], [9.086, 6.909, 9.677], [2.369, 1.848, 12.614], [9.375, 2.564, 13.145], [1.331, 1.884, 13.81], [1.057, 1.199, 8.703], [6.973, 10.341, 8.714], [4.412, 6.795, 5.379], [4.245, 4.676, 7.881], [9.366, 8.758, 5.527], [4.045, 2.17, 8.464], [4.927, 4.639, 11.628], [7.913, 9.271, 6.107], [8.308, 4.665, 6.284], [7.144, 5.593, 5.48], [2.264, 9.379, 8.854], [3.321, 3.12, 12.491], [2.872, 6.86, 6.099], [5.365, 10.351, 8.356], [4.726, 6.496, 9.849], [7.734, 9.245, 7.756], [2.915, 9.12, 11.277], [6.051, 6.814, 5.894], [1.61, 1.706, 11.203], [7.751, 3.126, 6.258], [7.571, 9.582, 11.75], [8.464, 0.252, 12.382], [3.38, 0.649, 12.964], [7.944, 6.715, 15.563], [1.903, 3.441, 7.343], [9.559, 5.754, 11.98], [0.908, 4.65, 6.82], [2.339, 5.479, 12.103], [5.38, 8.381, 13.322], [0.64, 10.018, 6.838], [0.274, 8.526, 6.347], [4.538, 0.976, 7.506], [0.487, 1.069, 10.23], [1.712, 7.989, 5.709], [7.183, 2.533, 11.756], [1.014, 2.036, 17.964], [2.235, 5.83, 21.8], [10.114, 2.532, 19.427], [10.208, 2.334, 21.593], [8.19, 4.311, 15.866], [2.236, 9.33, 21.803], [5.264, 2.528, 19.22], [7.558, 5.75, 19.614], [6.665, 6.023, 17.915], [0.191, 5.72, 19.286], [9.125, 7.091, 19.326], [3.701, 9.329, 23.2], [6.366, 0.586, 22.098], [7.481, 2.337, 21.801], [4.953, 5.835, 21.616], [6.366, 7.584, 22.099], [2.292, 8.555, 15.971], [4.996, 0.583, 23.573], [2.109, 5.83, 18.472], [7.812, 4.086, 23.617], [6.371, 9.327, 19.155], [4.015, 7.154, 17.322], [1.118, 3.97, 19.964], [7.478, 9.335, 21.803], [5.918, 8.214, 14.848], [3.701, 2.328, 23.2], [8.958, 2.334, 23.181], [10.25, 7.584, 23.548], [7.81, 0.587, 23.616], [10.206, 5.833, 21.593], [3.7, 5.829, 23.198], [4.953, 9.334, 21.617], [0.368, 7.032, 16.868], [9.998, 9.089, 19.51], [2.553, 7.578, 23.617], [5.629, 2.602, 14.467], [2.553, 4.079, 23.616], [4.996, 7.58, 23.574], [1.121, 0.579, 22.081], [3.328, 2.09, 18.939], [9.947, 5.349, 15.864], [1.121, 4.079, 22.078], [0.735, 0.495, 19.979], [2.553, 0.578, 23.621], [9.264, 0.414, 16.895], [8.958, 5.833, 23.181], [2.252, 3.765, 17.986], [6.396, 4.049, 19.986], [10.252, 4.081, 23.549], [9.067, 4.382, 19.552], [10.249, 0.584, 23.549], [4.996, 4.082, 23.575], [6.474, 7.558, 20.027], [4.954, 2.336, 21.617], [6.042, 0.71, 19.799], [6.064, 8.847, 17.269], [2.054, 7.765, 17.89], [3.145, 9.593, 18.218], [2.236, 2.328, 21.803], [0.463, 8.336, 15.148], [1.12, 7.58, 22.079], [8.957, 9.333, 23.181], [4.272, 8.998, 16.107], [7.48, 5.834, 21.802], [0.177, 4.5, 17.549], [8.248, 9.603, 18.705], [7.811, 7.584, 23.615], [6.366, 4.085, 22.099], [10.206, 9.334, 21.593], [7.454, 0.179, 15.964], [4.486, 0.341, 15.775], [0.282, 4.021, 14.765], [1.046, 7.725, 19.786], [9.206, 9.068, 15.726], [7.442, 8.548, 15.903], [0.344, 6.663, 14.154], [1.096, 9.368, 13.56], [8.768, 1.653, 18.361], [6.809, 5.073, 13.685], [6.055, 1.245, 15.776], [3.862, 8.695, 13.878], [5.662, 2.455, 17.172], [0.348, 9.674, 17.786], [2.665, 9.58, 12.914], [2.107, 0.608, 18.613], [0.754, 6.356, 12.236], [9.976, 1.549, 15.531], [6.174, 9.568, 12.604], [6.254, 3.526, 12.926], [4.647, 3.42, 15.829], [5.012, 5.755, 17.567], [5.491, 5.159, 15.874], [2.931, 3.656, 16.149]]}, "structure_after_r2SCAN": {"cell_angstrom": [10.5, 10.5, 29.0], "elements": "O Si Si Si O O O Si O O O O O O O Si O O Si Si O O Si O O Si O O Si O Si O Si O Si O O O Si O O O O O Si Si O O O Si O O O O Si O O Si O O O O O Si O Si O Si Si Si O O O O Hf O O O Hf Hf O Hf O Hf Hf O O Hf O O O O Hf O O O O Hf Hf O O O Hf O O Hf O O O O Hf O Hf Hf O O Hf Hf Hf O O O O O O O O O Hf O O Hf Hf Hf Hf O O O O Hf O O O O O O Ga O O O O Ga O O O Ge Ga Ga O O Ga Ga Ge O O", "tags": "000101011001010100111011011100010111100000010000100101010111101011000101121212111112222212121112122222221121222112121211212212111121221211222111111111111111111111111", "positions_angstrom": [[7.743, 0.365, 5.712], [9.655, 6.299, 8.331], [7.18, 1.645, 6.588], [8.6, 6.657, 11.164], [1.966, 5.513, 5.915], [2.9, 3.977, 9.924], [10.245, 7.582, 7.546], [1.672, 8.871, 10.308], [0.507, 9.994, 10.63], [6.762, 8.245, 5.518], [7.498, 1.3, 8.166], [9.63, 1.779, 10.547], [8.402, 5.485, 7.681], [5.356, 7.123, 12.347], [0.429, 5.288, 8.253], [8.737, 1.82, 11.919], [3.124, 0.401, 6.939], [3.268, 7.054, 7.677], [10.63, 2.497, 14.299], [3.313, 4.366, 11.444], [7.179, 5.89, 10.921], [9.973, 4.476, 5.961], [5.623, 6.101, 11.144], [4.59, 4.45, 18.298], [5.882, 6.712, 7.506], [7.349, 5.363, 15.159], [8.291, 8.118, 11.857], [7.282, 9.994, 10.221], [1.796, 0.036, 7.809], [5.55, 1.588, 6.388], [4.544, 6.226, 8.264], [1.057, 7.461, 10.723], [3.195, 3.532, 8.356], [9.121, 6.924, 9.678], [2.479, 1.837, 12.572], [9.528, 2.542, 13.114], [1.474, 1.776, 13.8], [1.057, 1.199, 8.703], [6.973, 10.341, 8.714], [4.412, 6.795, 5.379], [4.245, 4.676, 7.881], [9.366, 8.758, 5.527], [4.045, 2.17, 8.464], [5.011, 4.635, 11.604], [7.913, 9.271, 6.107], [8.308, 4.665, 6.284], [7.144, 5.593, 5.48], [2.264, 9.379, 8.854], [3.374, 3.15, 12.5], [2.872, 6.86, 6.099], [5.365, 10.351, 8.356], [4.761, 6.498, 9.844], [7.734, 9.245, 7.756], [3.012, 9.034, 11.241], [6.051, 6.814, 5.894], [1.677, 1.754, 11.182], [7.751, 3.126, 6.258], [7.649, 9.595, 11.73], [8.548, 0.255, 12.372], [3.525, 0.646, 12.812], [8.149, 6.762, 15.458], [1.903, 3.441, 7.343], [9.639, 5.773, 11.982], [0.908, 4.65, 6.82], [2.452, 5.529, 12.081], [5.502, 8.382, 13.3], [0.64, 10.018, 6.838], [0.274, 8.526, 6.347], [4.538, 0.976, 7.506], [0.557, 1.068, 10.246], [1.712, 7.989, 5.709], [7.313, 2.554, 11.716], [1.322, 2.078, 17.885], [2.542, 5.874, 21.702], [10.406, 2.591, 19.317], [10.515, 2.378, 21.495], [8.442, 4.351, 15.779], [2.543, 9.374, 21.704], [5.572, 2.568, 19.131], [7.837, 5.798, 19.521], [6.941, 6.092, 17.825], [0.466, 5.763, 19.197], [9.408, 7.138, 19.251], [4.008, 9.373, 23.102], [6.673, 0.63, 22.0], [7.788, 2.381, 21.703], [5.26, 5.879, 21.518], [6.673, 7.628, 22.0], [2.49, 8.582, 15.92], [5.303, 0.627, 23.475], [2.384, 5.852, 18.392], [8.119, 4.13, 23.519], [6.629, 9.369, 19.095], [4.266, 7.183, 17.211], [1.415, 4.014, 19.875], [7.785, 9.38, 21.705], [6.083, 8.241, 14.807], [4.008, 2.372, 23.102], [9.265, 2.378, 23.083], [10.558, 7.628, 23.45], [8.117, 0.631, 23.518], [10.514, 5.877, 21.495], [4.007, 5.873, 23.1], [5.26, 9.378, 21.519], [0.611, 7.026, 16.836], [10.279, 9.133, 19.418], [2.86, 7.622, 23.518], [5.821, 2.646, 14.379], [2.86, 4.123, 23.518], [5.304, 7.624, 23.475], [1.429, 0.623, 21.983], [3.638, 2.118, 18.851], [10.218, 5.327, 15.787], [1.428, 4.123, 21.98], [1.046, 0.516, 19.88], [2.86, 0.623, 23.523], [9.431, 0.421, 16.856], [9.265, 5.877, 23.082], [2.549, 3.8, 17.917], [6.691, 4.098, 19.89], [10.559, 4.125, 23.451], [9.357, 4.433, 19.466], [10.556, 0.628, 23.45], [5.304, 4.127, 23.476], [6.764, 7.596, 19.941], [5.261, 2.38, 21.519], [6.344, 0.764, 19.714], [6.271, 8.919, 17.217], [2.323, 7.772, 17.812], [3.421, 9.633, 18.102], [2.543, 2.372, 21.704], [0.654, 8.345, 15.142], [1.428, 7.624, 21.98], [9.264, 9.378, 23.083], [4.458, 9.088, 16.067], [7.787, 5.878, 21.703], [0.454, 4.484, 17.476], [8.504, 9.633, 18.637], [8.118, 7.628, 23.517], [6.673, 4.129, 22.001], [10.514, 9.378, 21.495], [7.651, 0.207, 15.877], [4.677, 0.417, 15.674], [0.516, 4.01, 14.652], [1.331, 7.773, 19.696], [9.394, 9.072, 15.711], [7.627, 8.567, 15.833], [0.511, 6.667, 14.142], [1.254, 9.355, 13.531], [9.029, 1.687, 18.33], [7.028, 5.096, 13.605], [6.263, 1.281, 15.662], [4.002, 8.728, 13.854], [5.93, 2.491, 17.074], [0.572, 9.718, 17.68], [2.81, 9.576, 12.859], [2.403, 0.656, 18.521], [0.844, 6.368, 12.221], [10.129, 1.61, 15.531], [6.245, 9.583, 12.558], [6.4, 3.58, 12.854], [4.887, 3.468, 15.762], [5.29, 5.811, 17.475], [5.75, 5.192, 15.8], [3.176, 3.729, 16.065]]}, "run_times": ["melt and quench of 2 cells with the learned potential PET-MAD, 64 runs (165 atoms): 2,608 to 5,691 s each on 4 vCPUs (AMD EPYC, Intel Xeon).", "r²SCAN relaxation, 128 runs (165 atoms): 103 to 816 s each on 16 vCPUs (AMD EPYC, Intel Xeon).", "HSE06 single point, 4 runs (165 atoms): 396 to 759 s each on 16 vCPUs (AMD EPYC)."]}